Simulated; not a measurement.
{"formula": "Ba2ZnTeO6", "space_group": "R-3m", "property": "large polarons", "method": {"name": "r²SCAN, by Fröhlich's model and Feynman's solution of it, from the band masses, the Born charges and the vibrations at Γ", "program": "dft", "known_error": "In our tests on six simple semiconductors and halides, the electrons' coupling lay within 20% of the value that follows from measurements in five (listed by Devreese, arXiv:cond-mat/0004497) and was half of it in CuCl (whose measured phonon we took from memory), and holes, edges of d or f bands and compounds of Pb, Bi or Po weren't tested."}, "notes": ["Spin–orbit coupling is left out. Where an edge is made of the levels of Te, other than s levels, it can change that carrier's mass severalfold, and the other values change with the mass.", "Masses are in electron masses, at the polar phonons' energy from each band edge, and α is the Fröhlich coupling. The model leaves out short-range forces, which can trap a carrier whatever its α.", "Here k is in the reciprocal vectors of the cell that is given.", "The remaining notes are on the crystal's structure and ground state.", "The gap in r²SCAN is typically 20 to 30% too narrow, by our tests."], "caution": "Some of these results are doubtful; see the notes after them.", "values": {"electron_frohlich_coupling": null, "electron_polaron_binding_meV": null, "electron_polaron_mass_m_e": null, "hole_frohlich_coupling": null, "hole_polaron_binding_meV": null, "hole_polaron_mass_m_e": null, "mean_longitudinal_polar_phonon_meV": null}, "structure": {"cell": {"a": 5.835, "c": 28.715}, "sites": [["Ba", "6c", 0, 0, 0.1276], ["Ba", "6c", 0, 0, 0.2812], ["Zn", "6c", 0, 0, 0.4032], ["Te", "3a", 0, 0, 0], ["Te", "3b", 0, 0, 0.5], ["O", "18h", 0.1531, 0.8469, 0.4598], ["O", "18h", 0.1553, 0.8447, 0.0391]], "relaxed_in": "r²SCAN", "starting_structure": "a calculated one from the Materials Cloud three-dimensional crystals database, as copied in the data set Massive Atomic Diversity"}, "ground_state": {"method": "r²SCAN", "program": "dft", "energy_above_hull_meV_per_atom": 0, "magnetic_order": "none"}, "notes_on_the_results": {"notes": ["A vibration at Γ is imaginary, at 36i cm⁻¹, so the crystal would distort. That vibration's kinetic energy is 83% O and 11% Ba.", "ε∞ is 3.95. What follows is for the undistorted crystal, and leaves out any vibration that stays imaginary with the long wave's own field. By the others, 1/ε∞ − 1/ε₀, as a mean over directions, is 0.201. The longitudinal polar modes that screen most lie between 21 and 87 meV. One mean stands for them only roughly. Of all this, only ε∞ counts as a value.", "Electrons, at Γ: the conductivity mass is 0.39, and α uses ⟨√m⟩² = 0.39. Summed over the polar modes, α is 2.18, and with a mean phonon of 49 meV the length √(ħ/2mω) is 14.0 Å. The polaron is bound by 110 meV, and its mass is 0.60. None of these numbers for the electrons counts as a value, since the crystal would distort.", "Holes, at the zone-boundary point k = (0, 0.5, 1): the conductivity mass is 2.0, and α uses ⟨√m⟩² = 2.4. Summed over the polar modes, α is 5.36, and with a mean phonon of 49 meV the length √(ħ/2mω) is 5.7 Å. The polaron is bound by 285 meV, and its mass is 25. With the band's anisotropy, the coupling is taken to add to the polaron's mass as α = 6.83 would in a round band. By direction and band, the masses run from about 1.0 to 8.1 or more, so one mass stands for them only roughly. The polaron's mass is unsure, since at so strong a coupling it rises steeply with any error in α, and the carrier may trap itself. None of these numbers for the holes counts as a value, since the crystal would distort."]}, "run_times": {"this_property": ["r²SCAN DFPT Γ-point phonons, permittivity and Born charges with their ground state (20 atoms, 64 k-points, further k-points of its own for the field's response): 51 s on 16 vCPUs (AMD EPYC).", "r²SCAN single point with band energies, 2 runs (20 atoms, 32 k-points): 9 s (bands at 56 k-points) and 12 s (bands at 98 k-points) on 16 vCPUs (AMD EPYC).", "Together these used 19 vCPU-minutes."]}}